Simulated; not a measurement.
{"formula": "Ba3Ag3In8", "space_group": "Immm", "property": "orbital make-up of the electronic states", "method": {"name": "r²SCAN, with Löwdin's projections of the states", "program": "our DFT code", "known_error": "In our tests on 61 crystals, our DFT code and VASP agreed within 0.05 eV on a centre and 1 point on a share nine times in ten, but another choice of orbitals often changes a share by 10 to 60% of itself, and typically moves a centre by 0.1 eV, or by 0.3 for an early metal's d and 0.7 for a metal's p."}, "notes": ["Our DFT code projects the states on free atoms' orbitals, made orthogonal by Löwdin's method, and our own script averages over energy, so counts and shares are approximate.", "A shell's centre is the mean energy of the middle 80% of its filled states, over all its element's atoms, and its marks are the means around their 10% and 90% points. Its count includes its share of the bonds, so a formally empty shell has one too.", "Energies are from the Fermi level, and states are counted down to −12 eV, or −17 for Ba 5p, In 5s and In 5p. A shell may have gaps between its marks, so its centre is a mean and needn't be a level. Weight in a distant band can pull a mark far out, and the centre too.", "Densities of states are of both spins, and are converged to about 5%, except beside narrow peaks and in dips. Those at the Fermi level are averaged over about 0.1 eV, so beside a steep edge they take in its tail.", "The rest of the states lies in shells that aren't named, such as most elements' outer s, or in no orbital, as between the atoms. Most metals' empty p shells aren't projected on, so their neighbours' counts and shares take in part of that weight.", "The empty d shell of Ba is projected on for the shares, and not for the counts.", "The d shell of Ba is wide enough to take in part of the neighbours' states, so its weight at the Fermi level can be too high.", "These states are calculated without spin–orbit coupling, which would split Ba 5p and In 5p."], "structure": {"cell": {"a": 4.948, "b": 11.16, "c": 14.139}, "sites": [["Ba", "2a", 0, 0, 0], ["Ba", "4i", 0, 0, 0.3086], ["Ag", "2d", 0.5, 0, 0.5], ["Ag", "4h", 0, 0.2117, 0.5], ["In", "8l", 0, 0.2863, 0.1256], ["In", "8l", 0, 0.3615, 0.3359]], "relaxed_in": "r²SCAN", "starting_structure": "a calculated one from the Alexandria database"}, "values": {"filled_shells": {"Ba 5p": {"electrons_per_atom": 5.9, "centre_eV": -13.85, "lower_mark_eV": -14.1, "upper_mark_eV": -13.3}, "Ag 4d": {"electrons_per_atom": 9.8, "centre_eV": -4.92, "lower_mark_eV": -5.6, "upper_mark_eV": -4.3}, "In 5s": {"electrons_per_atom": 1.3, "centre_eV": -5.51, "lower_mark_eV": -7.8, "upper_mark_eV": -2.0}, "In 5p": {"electrons_per_atom": 2.4, "centre_eV": -2.45, "lower_mark_eV": -7.1, "upper_mark_eV": -0.5}}, "states_at_the_fermi_level_per_eV_per_atom": 0.39, "mean_states_per_eV_per_atom_in_ranges_from_the_fermi_level": {"−1.5 to 0 eV": 0.5, "−0.3 to 0 eV": 0.43, "0 to 0.3 eV": 0.36, "0 to 1.5 eV": 0.4}, "shares_at_the_fermi_level_percent": {"In 5p": 50, "Ba 5d": 29, "In 5s": 7, "Ag 4d": 2, "the rest": 11}, "states_at_the_fermi_level_per_eV_per_atom_of_its_element": {"Ba 5d": 0.54, "Ag 4d": 0.044, "In 5s": 0.051, "In 5p": 0.34}}, "ground_state": {"method": "r²SCAN", "program": "our DFT code", "energy_above_hull_meV_per_atom": 53, "magnetic_order": "none"}, "notes_on_the_results": {"notes": ["Within 1.5 eV of the Fermi level the density of states, per eV and atom and averaged over about 0.1 eV, is highest (0.72) at −0.75 eV. It stays above half of that from −1.88 to −0.43 eV, which reaches beyond those 1.5 eV. Within 1.5 eV of the Fermi level it is lowest (0.34) at +0.45 eV."]}, "run_times": {"this_property": ["Our DFT code, r²SCAN single point with density of states, 2 runs (14 atoms, 8×8×8 k-mesh, 15×15×15 k-mesh for the density of states): 99 s to 1.7 min each on 16 vCPUs (AMD EPYC).", "Of these, the runs added for the analysis of the shells (methods run: r²SCAN) used 26 vCPU-minutes.", "Of these, the runs added for the analysis of the Fermi level (methods run: r²SCAN) used 27 vCPU-minutes.", "A calculation may also rest on runs that weren't added for it."]}}